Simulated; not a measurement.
{"formula": "Cu2GeTe3", "space_group": "Imm2", "property": "surface energy and work function", "of": {"face": "(0 1 1)", "terminations": ["Te, with Ge at 1.50 Å beneath it as cut", "Cu, with Te at 1.21 Å beneath it as cut"]}, "method": {"name": "r²SCAN+rVV10 on a slab", "program": "dft", "known_error": "In our r²SCAN tests, work functions were 0.2 eV too low on average and up to 0.7 (37 faces of 16 crystals), and five elements' mean surface energies within 21% of measurement; compounds' are untested."}, "notes": ["The surface stress is rough: in our test on one face of a metal, it went from 0.8 to 1.9 N/m with the mesh and the thickness.", "The cut breaks 10.1 Cu–Te (2.55 Å) bonds per nm², for the two new faces together.", "The slab's two sides differ, so its energy and stress are their means, and any pair of numbers is in the order of the terminations.", "The slab is bare and stoichiometric. A learned potential (PET-OMat) chose its cut and starting positions, from which r²SCAN+rVV10 relaxed it, with its middle held. A reconstruction may have been missed, and no other thickness was tried.", "The values leave out spin–orbit coupling.", "The remaining notes are on the crystal's structure and ground state.", "r²SCAN+rVV10 puts Cu's and Ag's filled d levels too high, so such a compound's gap is typically 0.6 to 1.1 eV too narrow, and can close."], "caution": "Some of these results are doubtful; see the notes after them.", "structure": {"cell": {"a": 4.27, "b": 12.586, "c": 5.89}, "sites": [["Cu", "4d", 0, 0.3325, 0], ["Ge", "2a", 0, 0, 0.0246], ["Te", "2b", 0, 0.5, 0.2435], ["Te", "4d", 0, 0.173, 0.2672]], "relaxed_in": "r²SCAN+rVV10", "starting_structure": "a calculated one from the Materials Project", "slab": {"atoms": 18, "thickness_A": 16.0, "surface_cell": {"a": 4.27, "b": 7.27, "gamma": 72.9}}}, "values": {"mean_surface_energy_J_per_m2": 0.54, "work_function_eV": [5.29, 4.18], "mean_tensile_surface_stress_averaged_over_directions_N_per_m": 0.4, "outer_atoms_move_out_from_slab_middle_A": [{"Te": -0.16}, {"Cu": -1.38}]}, "ground_state": {"method": "r²SCAN+rVV10", "program": "dft", "energy_above_hull_meV_per_atom": 15, "magnetic_order": "none"}, "notes_on_the_results": {"notes": ["Relaxing forms new Cu–Cu bonds of 2.49 Å.", "It moves Cu atoms by up to 2.2 Å, so the values are of a face that has rearranged, and may no longer end as it was cut.", "Another cut of this face gives 0.56 J/m², as the mean of its two sides."]}, "run_times": {"this_property": ["The learned potential PET-OMat, first guess at the structure, which DFT may not use (6 atoms): 6 s on 4 vCPUs (AMD EPYC).", "The learned potential PET-OMat, screening and relaxations of candidate slabs, 3 runs (at most 112 atoms): from 21 s (1 face) to 4.9 min (14 faces) on 16 vCPUs, summing to 5.8 min.", "r²SCAN+rVV10 relaxation in a fixed cell, 4 runs (cell with vacuum): from 51 s (12 atoms, 63 k-points, 4 steps) to 7.1 min (30 atoms, 25 k-points, 5 steps) on 16 vCPUs, summing to 17 min.", "r²SCAN+rVV10 single point, 8 runs: from 40 s (6 atoms, 1,216 k-points) to 5.5 min (36 atoms, 52 k-points, cell with vacuum) on 16 vCPUs, summing to 17 min.", "Together these used 11 vCPU-hours.", "These runs were for 4 cuts of its faces together."]}}